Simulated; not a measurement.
{"formula": "TaNbPt2", "space_group": "Cmmm", "property": "electron–phonon coupling and superconductivity", "method": {"name": "Harmonic phonons and their coupling to the electrons by linear response in r²SCAN, without spin–orbit coupling, and then the isotropic Eliashberg equations, with an assumed μ* of 0.13, the conventional value (arXiv:cond-mat/9604124), which we take at the phonons' root mean square energy", "program": "dft", "known_error": "In our tests on 39 superconductors it gave 0.3 to 5.5 times the measured transition temperature, and typically 1.3 times, on 20 its λ was typically 1.5 times the value inferred from experiment, and a few metals that hardly superconduct, or don't, got transitions of up to 12 K."}, "notes": ["The mesh of phonons stands for a supercell 11 Å wide. The electrons' smearing of 0.4 eV, with which the phonons were calculated, can hide a weak charge-density wave. For the sums over the Fermi surface, the phonons and their coupling were interpolated onto a much denser mesh.", "The anisotropic transition temperature is from equations that let the gap vary over the Fermi surface, and follow the density of states away from the Fermi level.", "Spin–orbit coupling is left out, which may matter with Ta and Pt.", "A transition temperature of zero means that none was found down to 0.1 K."], "values": {"electron_phonon_coupling_lambda": 0.33, "lambda_by_the_element_that_moves": {"Ta": 0.09, "Nb": 0.1, "Pt": 0.15}, "three_lowest_branches_share_of_lambda_percent": 27, "most_strongly_coupled_share_of_the_zone_that_gives_half_of_lambda_percent": 43, "superconducting_temperature_K": 0.0, "superconducting_temperature_at_other_mu_star_K": {"0.10": 0.21, "0.16": 0}, "superconducting_temperature_anisotropic_K": 0.13, "sommerfeld_coefficient_with_phonon_enhancement_mJ_per_K2_per_mol_of_formula_units": 6.6, "states_of_both_spins_at_fermi_level_per_eV_per_atom": 0.53, "plasma_energy_eV": 6.5, "root_mean_square_fermi_speed_1e6_m_per_s": 0.7, "coupling_weighted_logarithmic_mean_phonon_energy_meV": 16, "coupling_weighted_root_mean_square_phonon_energy_meV": 18, "lambda_times_mean_square_phonon_energy_meV2": 110, "phonon_energy_below_which_half_of_lambda_lies_meV": 16, "highest_phonon_energy_meV": 32}, "structure": {"cell": {"a": 5.609, "b": 8.213, "c": 2.803}, "sites": [["Ta", "2a", 0, 0, 0], ["Nb", "2b", 0.5, 0, 0], ["Pt", "4f", 0.25, 0.25, 0.5]], "relaxed_in": "r²SCAN", "starting_structure": "a calculated one from the Alexandria database"}, "ground_state": {"method": "r²SCAN", "program": "dft", "energy_above_hull_meV_per_atom": 8, "magnetic_order": "none"}, "notes_on_the_results": {"notes": ["With an eighth of the points on the mesh for the Fermi surface, λ comes out within 1%. The full mesh's density of states is within 3% of the converged one. The phonons' own mesh wasn't refined."]}, "run_times": {"this_property": ["r²SCAN single point (4 atoms, 128 k-points): 5 s on 4 vCPUs (Intel Xeon).", "r²SCAN relaxation (4 atoms, 600 k-points, 4 steps): 14 s on 4 vCPUs (Intel Xeon).", "r²SCAN relaxation (4 atoms, 3,072 k-points, 4 steps): 16 s on 16 vCPUs (Intel Xeon).", "r²SCAN DFPT electron–phonon coupling with its ground state, Boltzmann resistivity and Eliashberg equations (4 atoms, 432 k-points, 16-point q-mesh, 8,192-point fine k- and q-mesh): 9.2 min on 16 vCPUs (AMD EPYC).", "Together these used 2.6 vCPU-hours."]}}